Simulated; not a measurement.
{"formula": "Bi2Se3", "space_group": "C2/m", "property": "infrared spectrum", "method": {"name": "r²SCAN+rVV10, from the harmonic vibrations at Γ and the Born charges, with the response to a field in r²SCAN", "program": "dft", "known_error": "In our tests of r²SCAN on 200 measured infrared and Raman lines of 41 crystals, half of the frequencies were within 1.6% and nine in ten within 7%, soft ones worst, but no intensity was compared with a measurement."}, "notes": ["By symmetry, the optical modes are 10Ag + 5Bg, seen in Raman spectra alone; and 4Au + 8Bu, seen in infrared spectra alone.", "The lines are at their harmonic, transverse frequencies. Stability away from Γ wasn't calculated. Only some are described one by one, mostly the strongest. Intensities are areas, averaged over directions and for a mole of the formula as it's written. A relative one has the largest as 100, and is null where symmetry forbids the line. Brackets give the direction of the field that is absorbed. Only the main shares of the kinetic energy are given. A line with no motion named may still stretch bonds.", "The remaining notes are on the crystal's structure and ground state.", "The ground state's two gaps alone don't show whether spin–orbit coupling has inverted the bands.", "Without spin–orbit coupling, the gap in r²SCAN+rVV10 of a compound of Pb, Bi or Po can be far wider than the real one, as it is in PbTe and Bi₂Te₃.", "With spin–orbit coupling a gap in r²SCAN+rVV10 is usually too narrow, unless the bands are inverted, so it needn't be nearer the real one than the gap without."], "caution": "Some of these results are doubtful; see the notes after them.", "structure": {"cell": {"a": 14.923, "b": 4.044, "c": 9.558, "beta": 93.79}, "sites": [["Bi", "4i", 0.0216, 0, 0.2916], ["Bi", "4i", 0.2331, 0, 0.6989], ["Se", "4i", 0.1705, 0, 0.1391], ["Se", "4i", 0.3597, 0, 0.5049], ["Se", "4i", 0.4323, 0, 0.1439]], "relaxed_in": "r²SCAN+rVV10", "starting_structure": "a calculated one from the Materials Cloud three-dimensional crystals database, as copied in the data set Massive Atomic Diversity"}, "values": {"infrared_active_lines": 12, "strongest_line_cm-1": 82, "its_intensity_km_per_mol": 818, "total_intensity_km_per_mol": 1787, "highest_polar_longitudinal_frequency_cm-1": 192, "lines": [{"frequency_cm-1": 30, "symmetry": "Ag", "relative_intensity": null, "raman_active": true, "kinetic_energy": "Bi 78%, Se 22%"}, {"frequency_cm-1": 36, "symmetry": "Au (∥ b)", "relative_intensity": 7, "raman_active": false, "kinetic_energy": "Bi 85%"}, {"frequency_cm-1": 61, "symmetry": "Bu (⊥ b)", "relative_intensity": 20, "raman_active": false, "kinetic_energy": "Se 72%, Bi 28%"}, {"frequency_cm-1": 82, "symmetry": "Au (∥ b)", "relative_intensity": 100, "raman_active": false, "kinetic_energy": "Se 69%, Bi 31%", "motion": "stretches Bi–Se"}, {"frequency_cm-1": 120, "symmetry": "Bu (⊥ b)", "relative_intensity": 34, "raman_active": false, "kinetic_energy": "Se 83%, Bi 17%", "motion": "stretches Bi–Se"}, {"frequency_cm-1": 129, "symmetry": "Au (∥ b)", "relative_intensity": 4, "raman_active": false, "kinetic_energy": "Se 97%"}, {"frequency_cm-1": 139, "symmetry": "Au (∥ b)", "relative_intensity": 12, "raman_active": false, "kinetic_energy": "Se 83%, Bi 17%", "motion": "stretches Bi–Se"}, {"frequency_cm-1": 152, "symmetry": "Bu (⊥ b)", "relative_intensity": 17, "raman_active": false, "kinetic_energy": "Se 80%, Bi 20%", "motion": "stretches Bi–Se"}, {"frequency_cm-1": 169, "symmetry": "Bu (⊥ b)", "relative_intensity": 17, "raman_active": false, "kinetic_energy": "Se 77%, Bi 23%", "motion": "stretches Bi–Se"}, {"frequency_cm-1": 191, "symmetry": "Ag", "relative_intensity": null, "raman_active": true, "kinetic_energy": "Se 75%, Bi 25%", "motion": "stretches Bi–Se"}], "all_absorbing_lines_cm-1": [36, 41, 61, 82, 85, 120, 129, 139, 152, 169, 173, 189], "their_relative_intensities": [7, 1, 20, 100, 3, 34, 4, 12, 17, 17, 0, 3]}, "ground_state": {"method": "r²SCAN+rVV10", "program": "dft", "energy_above_hull_meV_per_atom": 61, "magnetic_order": "none"}, "notes_on_the_results": {"notes": ["The Born charges, as means over directions and each element's atoms, are 4.39 for Bi and −2.93 for Se.", "Spin–orbit coupling may invert the bands, and these values, which leave it out, could then be far off.", "The remaining notes are on the crystal's structure and ground state.", "The crystal lies 61 meV per atom above another structure of this formula, a measured one (COD 9011965) in space group R-3m."]}, "run_times": {"this_property": ["r²SCAN+rVV10 finite-difference Γ-point phonons with their ground state (10 atoms, 144 k-points): 7.4 min on 16 vCPUs (AMD EPYC).", "r²SCAN DFPT permittivity and Born charges with their ground state (10 atoms, 144 k-points, 1,536-point k-mesh for the field's response in a reduced basis): 9.2 min on 32 vCPUs (AMD EPYC).", "Together these used 6.9 vCPU-hours."]}}